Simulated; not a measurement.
{"formula": "Hg3Te2Cl2", "space_group": "I2_13", "property": "piezoelectric response", "method": {"name": "r²SCAN+rVV10, from the Berry phases and stresses of strained cells, the Born charges and the vibrations at Γ, at 0 K, with the response to a field in r²SCAN", "program": "dft", "known_error": "In our tests of r²SCAN on three crystals like wurtzite, d₃₃ was 2 to 20% from the measured one, and a soft crystal's coefficients, or those whose electrons' and atoms' parts largely cancel, can be much further off."}, "notes": ["The coefficients are the independent ones of one domain, in Voigt's notation, with x along a and y in the plane of a and b. e is for a held strain, and d for a free crystal. Both change sign in the inverted crystal.", "The values leave out spin–orbit coupling.", "The remaining notes are on the crystal's structure and ground state.", "The gap in r²SCAN+rVV10 is typically 20 to 30% too narrow, by our tests."], "caution": "Some of these results are doubtful; see the notes after them.", "values": {"largest_longitudinal_e_C_per_m2": 0.38, "largest_longitudinal_d_pC_per_N": null, "largest_shear_d_pC_per_N": null, "size_of_hydrostatic_d_pC_per_N": 0.0, "largest_longitudinal_g_mV_m_per_N": 117, "largest_thickness_coupling_k2_percent": null, "largest_shear_thickness_coupling_k2_percent": null, "largest_clamped_film_e31f_C_per_m2": 0.43, "largest_harvesting_figure_GPa": 1.0, "e_C_per_m2": {"e14": -0.33}, "d_pC_per_N": null, "elastic_constants_GPa": {"C11": 38.2, "C12": 18.2, "C44": 8.2}}, "structure": {"cell": {"a": 9.312}, "sites": [["Hg", "12b", 0.3129, 0, 0.25], ["Te", "8a", 0.2861, 0.2861, 0.2861], ["Cl", "8a", 0.0272, 0.0272, 0.0272]], "relaxed_in": "r²SCAN+rVV10", "starting_structure": "a measured one from the Crystallography Open Database"}, "ground_state": {"method": "r²SCAN+rVV10", "program": "dft", "energy_above_hull_meV_per_atom": 0, "magnetic_order": "none"}, "notes_on_the_results": {"notes": ["Strain coefficient, for a free crystal, as calculated but too unsure to count: d₁₄ = −39.7 pC/N.", "The longitudinal e is largest in size along [111], at −0.38 C/m². Of that, +0.04 comes from the electrons with the atoms held, and −0.42 from the atoms' shifts, to which the vibration at 26 cm⁻¹ (53% Hg and 46% Te, by kinetic energy) gives −0.29.", "The coupling k² of a plate's longitudinal thickness vibration is too unsure to count as a result, since a strain or a vibration is so soft that a small error in its stiffness would change it by more than a quarter. A shear thickness vibration's k² is too unsure to count as a result, since a small error in the forces would change it by more than a quarter.", "In a film that its substrate holds in the plane, the transverse coefficient e₃₁,f, which is the charge on its faces for a stretch in the plane, is up to 0.43 C/m² in size, with the film's normal along (x, y, z) = (0.45, 0.45, 0.77). With that normal, e₃₁,f is +0.43 C/m² for a stretch along (x, y, z) = (0.71, −0.71, 0.00), against +0.23 for one across that. Of the +0.43, −0.04 comes from the electrons with the atoms held, and +0.47 from the atoms' shifts, to which the vibration at 26 cm⁻¹ (53% Hg and 46% Te, by kinetic energy) gives +0.33. The harvesting figure e₃₁,f²/ε is up to 1.00 GPa, with the normal along (x, y, z) = (0.46, 0.46, 0.76), where the film's relative permittivity is 21.3.", "The strain coefficients d are too unsure to count one by one, since together they would change by more than a quarter with C₁₁, C₂₂, … C₆₆ each 1 GPa stiffer and the vibrations stiffer by their likely error. Most of that change comes from the vibrations, the lowest of which is at 12 cm⁻¹. So stiffened, the largest longitudinal d would be 16.3 pC/N and the largest shear coefficient would be 28.3 pC/N. A plate's largest voltage coefficient g is less sensitive, and is 117 mV m/N in size, with the field along [111]. The crystal isn't polar, so an equal pressure on all sides gives no polarisation.", "Those oversensitive figures came out as follows: the longitudinal k² 2.1%, the shear k² 6.6%, the largest longitudinal d 22.9 pC/N and the largest shear coefficient 39.7 pC/N.", "The lowest vibration at Γ, at 12 cm⁻¹, is too near zero to tell whether the crystal would distort.", "The remaining notes are on the crystal's structure and ground state.", "An estimate puts this formula's other structure higher. It rests on a stored DFT result in the DFT code's r²SCAN, shifted by a fit to the scale of the DFT code's r²SCAN+rVV10. Only the shift depends on a structure that a learned potential relaxed."]}, "run_times": {"this_property": ["r²SCAN+rVV10 finite-difference Γ-point phonons with their ground state (14 atoms, 32 k-points): 53 s on 16 vCPUs (AMD EPYC).", "r²SCAN DFPT permittivity and Born charges with their ground state (14 atoms, 32 k-points, 108-point k-mesh for the density and further k-points of its own for the field's response): 58 s on 16 vCPUs (AMD EPYC).", "r²SCAN+rVV10 single point with Berry-phase polarisation, 3 runs (14 atoms, 3×3×3 k-mesh): 14 to 35 s each on 4 vCPUs (AMD EPYC), summing to 72 s.", "Together these used 34 vCPU-minutes."]}}